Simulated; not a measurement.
{"formula": "NaF", "space_group": "Fm-3m", "property": "the optical frequencies, with the atoms that move in each", "method": {"name": "lattice dynamics at Γ, starting from the crystal as relaxed in r²SCAN-L", "program": "VASP 6.6.1", "run_in": "r²SCAN-L", "as_run": ["VASP calculated the vibrations at Γ from displacements in r²SCAN-L, for the relaxed crystal."], "in_general": "The harmonic frequencies at the zone centre of the primitive cell are calculated in the ground state's own method and magnetic order, for a metal or an insulator. They leave out the longitudinal shift, anharmonicity and the rest of the zone, so they can't show that a crystal is stable. Against 15 or more crystals' measurements, r²SCAN's and HSE06's highest frequency was typically 2 or 3% off, more if soft. Our DFT code gives the force constants, or VASP the forces on displaced atoms, from which our own scripts take them. The scripts impose the crystal's symmetry and the acoustic sum rule, and find the modes."}, "notes": ["VASP calculated the vibrations at Γ from displacements in r²SCAN-L, for the relaxed crystal."], "structure": {"cell": {"a": 4.591}, "sites": [["Na", "4a", 0, 0, 0], ["F", "4b", 0.5, 0.5, 0.5]], "relaxed_in": "r²SCAN-L", "starting_structure": "a measured one from the Crystallography Open Database"}, "values": {"lowest_optical_vibration_at_Γ_in_cm⁻¹": 262, "highest_vibration_at_Γ_without_the_longitudinal_shift_in_cm⁻¹": 262}, "notes_on_the_results": {"notes": ["Optical vibrations at Γ in cm⁻¹: 262 (×3). Its kinetic energy is 55% F and 45% Na. In a polar crystal these are the transverse frequencies.", "Each element's frequency in cm⁻¹, if one of its atoms moved in every primitive cell, all in step, with the other atoms held, as a root mean square over sites and directions: Na 176 and F 194. That leaves out the forces between an atom and its own copies, the nearest 3.2 Å away, so an atom that moved alone could be far faster. The root mean square of all the frequencies at Γ, with the three acoustic ones as zero, is 185 cm⁻¹."]}, "run_times": {"this_calculation": ["VASP, r²SCAN-L forces in one displaced cell for Γ phonons, 4 runs (2 atoms, 7×7×7 k-mesh): 25 to 32 s each on 16 vCPUs (AMD EPYC), summing to 1.9 min."]}}